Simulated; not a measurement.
{"formula": "Sc2Ti2Ge2N", "space_group": "I4/mmm", "property": "plasma frequency and Fermi velocity", "method": {"name": "r²SCAN", "program": "The DFT code and BoltzTraP2 26.3.1", "known_error": "In our tests on 28 metals, its plasma frequencies missed the measured ones by 13% in the median and were mostly too high, most of all in the magnets Fe and FeSn, at 1.7 and 2.6 times the measured."}, "notes": ["BoltzTraP2 interpolated the bands from 774 irreducible k-points. The sums over the Fermi surface are at 300 K, without spin–orbit coupling, averaged over magnetic domains. The plasma frequency is Drude's, unscreened. All electrons are taken to have one mean free path λ, which isn't calculated. Correlations that make electrons heavier are left out.", "These are the figures of the magnetic order that is given, and can change much with that order."], "caution": "The crystal's structure or ground state is in some doubt; see the notes after the results.", "values": {"plasma_frequency_eV": 2.51, "rms_fermi_velocity_1e5_m_per_s": 2.3, "resistivity_times_mean_free_path_1e-16_ohm_m2": 20.1, "lowest_plasma_frequency_eV": 2.35, "highest_plasma_frequency_eV": 2.82, "resistivity_times_mean_free_path_along_best_axis_1e-16_ohm_m2": 18.0, "resistivity_times_mean_free_path_along_worst_axis_1e-16_ohm_m2": 21.3}, "structure": {"cell": {"a": 4.027, "c": 14.195}, "sites": [["Sc", "4e", 0, 0, 0.1632], ["Ti", "4c", 0, 0.5, 0], ["Ge", "4e", 0, 0, 0.3629], ["N", "2a", 0, 0, 0]], "relaxed_in": "r²SCAN", "starting_structure": "a calculated one from the Alexandria database"}, "ground_state": {"method": "r²SCAN", "program": "dft", "energy_above_hull_meV_per_atom": 30, "magnetic_order": "antiferromagnetic"}, "notes_on_the_results": {"notes": ["The plasma frequency is 2.35 eV in the ab plane and 2.82 along c, with a root mean square of 2.51. On their own k-mesh, these sums have 0.75 states per eV and atom at the Fermi level.", "The resistivity times λ is 21.3 × 10⁻¹⁶ Ω m² in the ab plane and 18.0 along c, with a harmonic mean of 20.1.", "The remaining notes are on the crystal's structure and ground state.", "Only some starts reach its moments, and DFT often gives such a metal moments that the real one lacks, so this one's may not be real."]}, "run_times": {"this_property": ["r²SCAN single point with band energies, 5 runs (14 atoms, 400 k-points, spin-polarised): from 50 s (bands at 111 k-points) to 82 s (bands at 320 k-points) on 16 vCPUs (AMD EPYC), summing to 5.5 min.", "BoltzTraP2, band interpolation and Boltzmann transport, 3 runs (14 atoms, 14 bands): from 6 s (262 irreducible k-points) to 10 s (774 irreducible k-points) on 4 vCPUs (AMD EPYC), summing to 23 s.", "Together these used 90 vCPU-minutes."]}}